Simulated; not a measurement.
{"formula": "La2Ag2Si3", "space_group": "Cmcm", "property": "relaxed structure and formation energy", "method": {"name": "r²SCAN", "program": "dft", "known_error": "On alloys and other crystals with few anions or none in our tests, it missed measured formation enthalpies by 0.05 eV per atom and volumes by 1.5% on average. Its competing phases and elements may have used any of our builds. Put on one zero, their energies agreed within 0.13 meV per atom in nine of ten, but about one magnetic run in fifty ended in another state."}, "notes": ["A learned potential took the relaxation's first steps, and DFT finished it. No distortion of lower symmetry was looked for, except any that an order of spins or orbitals brings, so the crystal may be unstable against one.", "The hull is built from a list of measured and predicted phases of these elements, in the same method. Most of those were relaxed by a learned potential and then loosely by DFT, which in a few left the potential's cell as it was.", "In our tests the cohesive energies of 22 transition metals missed by 0.4 eV per atom on average, and a compound carries its elements' errors in proportion.", "The states at the Fermi level are averaged over about 0.1 eV.", "A label such as La1 counts that element's sites, in the structure's order.", "The formation energy is relative to double hcp La, fcc Ag and diamond Si.", "Our list of phases has no other structure of this formula, so none was compared."], "values": {"formation_energy_eV_per_atom": -0.606, "energy_above_hull_meV_per_atom": 31, "cohesive_energy_eV_per_atom": 4.55, "band_gap_eV": 0.0, "states_at_fermi_level_per_eV_per_atom": 0.22, "unenhanced_sommerfeld_coefficient_mJ_per_K2_per_mol_of_atoms": 0.51, "density_g_per_cm3": 6.39, "volume_Å3_per_atom": 21.44, "magnetic_order": "none", "dimensions_of_bonding": 3, "is_polar": false, "nearest_neighbours_Å": {"Si–Si": 2.37, "Ag–Si": 2.61, "La–Ag": 3.17, "La–Si": 3.18}, "neighbours": {"La1": "9 Si (1 at 3.18, 4 at 3.24 and 4 at 3.27 Å), 4 Ag at 3.63 Å and 5 La (1 at 3.94, 2 at 4.03 and 2 at 4.04 Å)", "La2": "6 Ag (4 at 3.17 and 2 at 3.27 Å), 6 Si (4 at 3.20 and 2 at 3.22 Å) and 3 La (1 at 3.94 and 2 at 4.03 Å) [2 more Si at 3.73 Å]", "Ag": "4 Si (1 at 2.61, 2 at 2.74 and 1 at 2.78 Å), 1 Ag at 2.74 Å and 5 La (2 at 3.17, 1 at 3.27 and 2 at 3.63 Å) [2 more Ag at 3.43 Å]", "Si1": "6 Ag (4 at 2.74 and 2 at 2.78 Å) and 3 La (1 at 3.18 and 2 at 3.22 Å) [2 more La at 3.73 Å]", "Si2": "2 Si at 2.37 and 2.41 Å, 1 Ag at 2.61 Å and 6 La (2 at 3.20, 2 at 3.24 and 2 at 3.27 Å)"}, "lowest_mixture_of_other_formulas": [{"formula": "La2AgSi3", "space_group": "Fmmm", "share_of_atoms": 0.857, "formation_energy_eV_per_atom": -0.743, "structure_is_from": "OQMD"}, {"formula": "Ag", "share_of_atoms": 0.143}], "energy_above_that_mixture_meV_per_atom": 31}, "structure": {"cell": {"a": 4.537, "b": 18.782, "c": 7.046}, "sites": [["La", "4c", 0, 0.0525, 0.25], ["La", "4c", 0, 0.843, 0.25], ["Ag", "8f", 0, 0.3152, 0.5555], ["Si", "4c", 0, 0.2217, 0.25], ["Si", "8f", 0, 0.4445, 0.0792]], "relaxed_in": "r²SCAN", "before_relaxation": {"source": "a guess, made by putting other elements into a known structure and scaling its cell", "space_group": "Cmcm", "cell": {"a": 4.472, "b": 18.84, "c": 7.098}, "sites": [["La", "4c", 0, 0.0525, 0.25], ["La", "4c", 0, 0.8446, 0.25], ["Ag", "8f", 0, 0.3116, 0.5562], ["Si", "4c", 0, 0.2224, 0.25], ["Si", "8f", 0, 0.4409, 0.072]]}}, "notes_on_the_results": {"notes": ["No lower state came from starting with parallel spins.", "It has no gap, as the valence and conduction bands overlap, by at least 0.58 eV."]}, "run_times": {"relaxation_and_ground_state": ["The learned potential PET-MAD, first guess at the structure, which DFT may not use (14 atoms): 10 s on 4 vCPUs (Intel Xeon).", "r²SCAN single point, 2 runs (14 atoms): 16 s (135 k-points, light settings) and 18 s (36 k-points, spin-polarised) on 4 vCPUs (AMD EPYC).", "r²SCAN single point, 3 runs (14 atoms): from 10 s to 14 s (both of those: 135 k-points, spin-polarised, light settings) on 16 vCPUs (AMD EPYC), summing to 37 s.", "r²SCAN relaxation (14 atoms, 120 k-points, 5 steps): 13 s on 16 vCPUs (AMD EPYC).", "r²SCAN single point with band energies, 4 runs (14 atoms, 162 k-points): from 10 s (bands at 21 k-points) to 30 s (bands at 493 k-points) on 16 vCPUs (AMD EPYC), summing to 70 s.", "Together these used 35 vCPU-minutes."]}}